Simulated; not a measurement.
{"formula": "Sr6Sc2Al4O15", "space_group": "C2", "property": "point defect", "of": {"defect": "Sr vacancy", "site": ["Sr", "4c", 0.1621, 0.5464, 0.9722]}, "method": {"name": "r²SCAN supercell at one k-point, searched from several starting structures in PBEsol, corrected for its size, and set against HSE06's band edges", "program": "VASP 6.6.1, with our DFT code for the band edges and the permittivity, and pydefect 0.10.1 for the correction"}, "notes": ["At a charge of 0 or above, the vacancy's holes can bond the anions around it in many ways. So further starting structures brought those anions together, or moved one towards the empty site. The most promising new structures, if any, were also relaxed in r²SCAN, and count where it finds them clearly lower. A still lower one isn't ruled out.", "The remaining notes are on the crystal's structure and ground state.", "The gap in r²SCAN is typically 20 to 30% too narrow, by our tests."], "caution": "Some of these results are doubtful; see the notes after them.", "values": {"host_band_gap_eV": 5.78, "stable_charges": [2, 0, -2], "transition_levels": [{"charges": "+2/0", "above_valence_band_eV": 0.54, "below_conduction_band_eV": 5.24}, {"charges": "0/-2", "above_valence_band_eV": 1.11, "below_conduction_band_eV": 4.67}], "formation_energy_with_fermi_level_at_valence_band_top_eV": {"+2": 3.17, "+1": 4.23, "0": 4.24, "-1": 5.54, "-2": 6.46}, "formation_energy_with_fermi_level_in_mid_gap_eV": 0.68, "growth_for_these_energies": {"favours_the_defect": "most", "chemical_potentials_from_elements_at_0_K_eV": {"Sr": -5.08}, "in_equilibrium_with": ["O₂ gas at 1000 K and 1 bar", "solid Sr₃Al₄O₉ (structure by analogy)", "solid Sr₂ScAlO₅ (structure by analogy)"]}, "opposite_growth": {"chemical_potentials_from_elements_at_0_K_eV": {"Sr": -0.3}, "in_equilibrium_with": ["solid Sr₂ScAlO₅ (structure by analogy)", "solid SrAl₂ from the Materials Project", "solid SrO from the Materials Project"], "adds_to_formation_energy_eV": 4.79}, "capture_of_a_carrier": {"charge_before": 0, "captures": "electron", "zero_phonon_line_eV": 4.47, "relaxation_energy_eV": 4.16, "mean_phonon_energy_meV": 71, "huang_rhys_factor": 58.4, "classical_barrier_to_nonradiative_capture_eV": 0.01, "emission_peak_if_radiative_eV": null, "emission_width_at_300_K_eV": null}}, "structure": {"cell": {"a": 17.215, "b": 5.626, "c": 7.559, "beta": 91.33}, "sites": [["Sr", "2a", 0, 0, 0], ["Sr", "2b", 0, 0.9401, 0.5], ["Sr", "4c", 0.1621, 0.5464, 0.9722], ["Sr", "4c", 0.1736, 0.5268, 0.4983], ["Sc", "4c", 0.1583, 0.0263, 0.2489], ["Al", "4c", 0.0153, 0.5007, 0.2283], ["Al", "4c", 0.1923, 0.0352, 0.7552], ["O", "2a", 0, 0.4846, 0], ["O", "4c", 0.0549, 0.2225, 0.2779], ["O", "4c", 0.0707, 0.6064, 0.6894], ["O", "4c", 0.0874, 0.7222, 0.2537], ["O", "4c", 0.1401, 0.03, 0.9535], ["O", "4c", 0.1616, 0.0296, 0.5303], ["O", "4c", 0.2383, 0.3012, 0.2278], ["O", "4c", 0.2472, 0.3006, 0.7664]], "relaxed_in": "r²SCAN", "starting_structure": "a guess, made by putting other elements into another crystal's structure, and relaxing or resizing it with learned potentials"}, "ground_state": {"method": "r²SCAN", "program": "our DFT code", "energy_above_hull_meV_per_atom": 0, "magnetic_order": "none"}, "notes_on_the_results": {"notes": ["Charges from +2 to −2 were calculated, in a supercell of 108 atoms whose images lie 11.7 Å apart. There, at one mean-value k-point, away from Γ, VASP relaxed 61 defect structures with PBEsol, and then, with r²SCAN, the best at each charge that the defect held. A relaxation stops, often at its first step in the second functional, once it is predicted to gain under 4 meV more in the first or 8 meV in the second, and that gain is counted. One that runs out of steps may have up to 50 meV left. The size correction (after Kumagai and Oba) uses a static permittivity of 13.2 to 18.2 by axis. Of three sites it is on the one that is lowest at a charge of −2, by 0.18 and 0.61 eV in PBEsol. Its other charges were started only there, and on another site its levels may differ. Of the four sites that Sr has, only three were calculated.", "Aligned by the mean electrostatic potential, HSE06's valence-band top lies 0.77 eV below r²SCAN's, and its conduction-band bottom 0.20 eV above r²SCAN's, whose gap is 4.81 eV with the supercell's settings. Unless it is said below, a deep level stays put while those edges move, so its depth changes by that edge's shift.", "The level (+2/0) takes more than one electron at once (negative U), and there the charge +1 lies 0.53 eV higher. The level (0/−2) takes more than one electron at once (negative U), and there the charge −1 lies 0.19 eV higher.", "At a charge of −2, its 9 nearest O (at first 2.57 to 2.93 Å away) move by 0.1 to 0.3 Å outwards. At a charge of 0, one O atom nearby moves 1.5 Å towards the site, and then has 2 Al at 1.78 to 1.83 Å and 1 Sr at 2.58 Å, while 2 other O atoms move 0.8 Å, and two O have formed a bond of 1.53 Å. At a charge of +2, one O atom nearby moves 1.5 Å, and then has 1 O at 1.50 Å, while 2 other O atoms move 0.9 to 1.5 Å towards the site, and 4 atoms have between them formed 2 O–O bonds of 1.52 Å.", "At a charge of 0 the defect can capture an electron from the conduction-band bottom, which frees 4.47 eV. The atoms then move, by 4.6 amu^½ Å in mass-weighted distance, and give 4.16 eV to phonons, so the emission peaks at 0.31 eV. Of that relaxation, 0.35 eV is the correction for the cell's size, mostly for the ions' polarisation beyond it. The motion and its forces are only those within the cell. By the forces that set off that motion, the phonons' mean energy is 71 meV, and so the Huang–Rhys factor is 58. That makes the band 1.28 eV wide at half its height in the cold, and 1.37 eV at 300 K. The two states' parabolas cross 0.01 eV up, which is the classical barrier to capture without light. Any error in HSE06's gap passes into these energies. This capture is at the level (0/−1), 1.30 eV above the valence-band top and 4.47 eV below the conduction-band bottom. That isn't among the levels above, since the state at a charge of −1 misses being stable by 0.19 eV where it comes nearest. In that state, with one unpaired electron and 61% of the atoms' spin on one O, one O atom nearby moves 1.4 Å towards the site, and then has 2 Al at 1.76 to 2.05 Å and 2 Sr at 2.52 to 2.56 Å, while one other O atom moves 0.7 Å. Stiff modes rule the phonons' mean energy, so the Huang–Rhys factor is a lower bound. By these energies so much of what the capture frees goes to phonons that it would hardly give light, so its peak and width are only for information. The electron is taken from its band's edge, though by this method it first traps itself in this crystal, by perhaps 0.50 eV, which would lower the zero-phonon line by as much. In our tests in GaN, this method's emission peaks were 0.15 to 0.9 eV too low.", "O₂ is taken as no richer than at 1000 K and 1 bar, and all else is at 0 K. With the Fermi level less than 2.55 eV below the conduction-band bottom its energy is below zero, so it would form until it had pushed the Fermi level back.", "The level (+2/0) lies inside r²SCAN's own valence band, and would leave the gap if it moved with that edge to HSE06's. By this method, the last hole at a charge of +2 is bound hardly more deeply, if at all, than one that traps itself in the perfect crystal, which gains 0.85 eV with its self-interaction avoided. So it may belong or pass to the host, and that charge may not be stable. Only the nearest neighbours are listed, so longer bonds may be left out. HSE06 often makes so wide a gap too narrow, by a few tenths of an eV or, in the widest, by over 2 eV, so levels may lie further from one edge or both than is given, and one just inside the true gap may be missed. The edges' error also passes into the formation energies of charged states, and of those with a shallow or localised carrier."], "on_the_method": {"known_error": "This sort of defect wasn't checked systematically, but donors' levels deeper than 0.1 eV were 0.4 eV from measured ones on average, and anion vacancies' 0.6 eV; formation energies were 0.5 eV off for Schottky and Frenkel pairs, nearly all in halides, and a like calculation of neutral oxygen vacancies was 0.8 eV off."}}, "run_times": {"this_property": ["Our DFT code, r²SCAN single point (27 atoms, 24 k-points): 25 s on 4 vCPUs (Intel Xeon).", "Our DFT code, HSE06 single point with band energies (27 atoms, 15 k-points, bands at 2 k-points): 97 s on 16 vCPUs (Intel Xeon).", "Our DFT code, r²SCAN single point with band energies (27 atoms, 50 k-points, bands at 4 k-points): 13 s on 16 vCPUs (Intel Xeon).", "Our DFT code, r²SCAN DFPT Γ-point phonons, permittivity and Born charges with their ground state (27 atoms, 24 k-points, further k-points of its own for the field's response): 82 s on 16 vCPUs (Intel Xeon).", "pydefect, finite-size charge corrections, 40 runs: 2 to 4 s each on 4 vCPUs, summing to 1.8 min.", "Its runs, timed or not, include those on the perfect crystal, and any on an element, but not those behind its hull of competing phases."]}}